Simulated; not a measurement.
{"formula": "Ag2CdGeTe3Se", "space_group": "Cm", "property": "point defect", "of": {"defect": "Se vacancy"}, "method": {"name": "HSE06 supercell at one k-point, with the atoms held where r²SCAN+rVV10 left them after a search in PBEsol, and corrected for its size", "program": "VASP 6.6.1, with our DFT code for the band gap and the permittivities, and pydefect 0.10.1 for the correction", "known_error": "Seven anion vacancies' levels were 0.5 eV from measured ones on average."}, "notes": ["Charges from +2 to 0 were calculated, in a supercell of 48 atoms whose images lie 11.6 Å apart. There, at one mean-value k-point, away from Γ, VASP relaxed seven defect structures with PBEsol, and then, with r²SCAN+rVV10, the best at each charge that the defect held. A relaxation stops, often at its first step in the second functional, once it is predicted to gain under 4 meV more in the first or 8 meV in the second, and that gain is counted. One that runs out of steps may have up to 50 meV left. The size correction (after Kumagai and Oba) uses a static permittivity of 11.3 to 12.0 by axis, from our DFT code's perturbation theory with r²SCAN. That functional gives this crystal a direct gap of only 0.30 eV, so the permittivity is a rough one, from a coarse k-mesh that avoids the points of high symmetry.", "The remaining notes are on the crystal's structure and ground state.", "The ground state's two gaps alone don't show whether spin–orbit coupling has inverted the bands.", "r²SCAN+rVV10 puts Cu's and Ag's filled d levels too high, so such a compound's gap is typically 0.6 to 1.1 eV too narrow, and can close.", "With spin–orbit coupling a gap in r²SCAN+rVV10 is usually too narrow, unless the bands are inverted, so it needn't be nearer the real one than the gap without."], "caution": "Some of these results are doubtful; see the notes after them.", "values": {"host_band_gap_eV": 0.64, "stable_charges": [0], "further_charges_may_be_stable": true, "transition_levels": []}, "structure": {"cell": {"a": 8.714, "b": 8.848, "c": 7.561, "beta": 124.39}, "sites": [["Ag", "4b", 0, 0.2339, 0], ["Cd", "2a", 0.5094, 0, 0.4776], ["Ge", "2a", 0.0196, 0, 0.4802], ["Te", "2a", 0.6554, 0, 0.2217], ["Te", "4b", 0.1229, 0.234, 0.7317], ["Se", "2a", 0.1312, 0, 0.2537]], "relaxed_in": "r²SCAN+rVV10", "starting_structure": "a calculated one from the Open Quantum Materials Database"}, "ground_state": {"method": "r²SCAN+rVV10", "program": "our DFT code", "energy_above_hull_meV_per_atom": 27, "magnetic_order": "none"}, "notes_on_the_results": {"notes": ["VASP then ran HSE06 on one of the defect's structures and on the perfect cell, with the atoms held. Those are the states that were stable in r²SCAN or might become so, and the hybrid hasn't tested any other charge. The valence-band top is the perfect cell's highest level, moved by r²SCAN's step from its k-point to the true top, and the gap of 0.6 eV is HSE06's by our DFT code. These values leave out spin–orbit coupling, which narrows the ground state's gap by 0.11 eV.", "The defect is neutral at every Fermi level, with no level found in the gap. No positive state was found to be stable in the gap. No negative state was found to be stable in the gap.", "Counting from the valence-band top, the study from r²SCAN+rVV10's energies, in the same gap, has no level in the gap.", "At a charge of 0, its nearest Ge (at first 2.40 Å away) moves about 0.45 Å inwards, its 2 nearest Ag (at first 2.61 Å away) move about 0.65 Å outwards, and its nearest Cd (at first 2.72 Å away) moves about 0.85 Å outwards.", "No run was made at a negative charge, since the search stops where PBEsol shows no level of the defect's own for more electrons, so such a state isn't ruled out."]}, "run_times": {"this_property": ["Our DFT code, r²SCAN single point, 2 runs (8 atoms): 9 s (36 k-points) and 26 s (180 k-points) on 4 vCPUs (AMD EPYC).", "Our DFT code, r²SCAN single point with band energies (8 atoms, 100 k-points, bands at 147 k-points): 17 s on 16 vCPUs (AMD EPYC).", "Our DFT code, r²SCAN single point with band energies, 3 runs (8 atoms): from 18 s (75 k-points, bands at 4 k-points) to 22 s (100 k-points, bands at 30 k-points) on 4 vCPUs (AMD EPYC), summing to 59 s.", "Our DFT code, HSE06 single point with band energies, 2 runs (8 atoms, 75 k-points): 2.5 min (bands at 3 k-points) and 5.2 min (bands at 5 k-points) on 16 vCPUs (AMD EPYC).", "Our DFT code, HSE06 single point (8 atoms, 75 k-points): 2.1 min on 16 vCPUs (AMD EPYC).", "Our DFT code, r²SCAN DFPT permittivity and Born charges with their ground state (8 atoms, 32 k-points): 3.3 min on 16 vCPUs (AMD EPYC).", "Our DFT code, r²SCAN DFPT Γ-point phonons with their ground state (8 atoms, 32 k-points): 12 min on 16 vCPUs (AMD EPYC).", "pydefect, finite-size charge corrections, 5 runs: 3 to 4 s each on 4 vCPUs (Intel Xeon), summing to 17 s.", "Its runs, timed or not, include those on the perfect crystal, and the semilocal search for the defect's structures."]}}